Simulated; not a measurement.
{"series": "the reactions of one O vacancy (at O65, a vacancy of O) in a stack of amorphous SiO₂ on amorphous InGaZnO₄ (model 2), by the reagent", "what_changes": "the reagent", "about": "These values are gathered from the members' own records, and the series may have further members that aren't given here. A pair of members is compared in the methods that have both. The methods disagree on it if two put it in opposite orders, each by more than any stated margin, and it's otherwise too close to tell if one is within that margin. Signs are counted likewise. A percentage is null where the mean size is within the margin. Agreement between methods doesn't show that they're right.", "quantities": [{"quantity": "the barrier from the start, in eV", "methods_and_checks": ["Plane-wave PAW DFT, with waves that fade out about a cutoff of 510 eV and end at 561, the one k-point (¼, ¼, ¼) and 0.01 eV of Gaussian smearing. A learned potential proposed each route, and r²SCAN and HSE06 each relaxed its ends and its elastic band, unless a member's note says otherwise. The other hybrids are single points on HSE06's path, and the other functionals on r²SCAN's. Each member has its own lowest route, so the partner atoms can differ, as well as what the series changes. A route has a start and an end. Each is this route's own local minimum, with the reactants or the products side by side, and their lowest form can lie well under it. Against 10 measured activation energies of H₂'s reaction with dangling bonds and of the H's loss, with zero-point terms, HSE06 was 0.35 eV off on average (16% of their size). That missed our marks, but beat predicting no change between like cases. The others' mean misses were: HISS 0.36 eV (17%), r²SCAN 0.39 eV (18%). At the Si and Ge of a channel, its barriers counted from H₂ in the gas were on average 0.33 eV too low (21%), and its energies to free an H atom 0.48 eV too high (18%). Some of the measured barriers count from H₂ dissolved in the oxide, which could move that first error by 0.1 eV (6%) either way. Those are all in Si, SiGe, SiC or SiO₂, and no other material's, passivant's or step's energy was checked."], "members": [{"member": "H that leaves", "note": "The step is H in the O vacancy → the vacancy + H on a nearby anion, in a cell of charge +1. The two paths differ in whether In38–O96 changes, so some of the functionals' spread may come from that.", "HSE06": 1.89, "HISS": 2.18, "r²SCAN": 1.83}, {"member": "a proton that strips its H", "note": "The step is H in the O vacancy + H on a nearby anion → the vacancy + H₂, in a cell of charge +2. In r²SCAN the program warned that an end may lie above its minimum, which would make the barrier from it too low. The two paths differ in whether Ga8–O238, In40–O214, Ga11–O119, In27–O63 and Zn46–O88 change, so some of the functionals' spread may come from that.", "HSE06": 1.35, "HISS": 1.37, "r²SCAN": 1.19}], "agreement": {"margin": 0.05, "all methods": {"on_each_member's_sign": {"agree": 2, "disagree": 0}, "on_each_pair's_order": {"agree": 1, "disagree": 0}}, "HISS against HSE06": {"on_each_member's_sign": {"agree": 2, "disagree": 0}, "on_each_pair's_order": {"agree": 1, "disagree": 0}, "mean_difference": 0.155, "mean_absolute_difference_as_percent_of_the_mean_size": 9.6, "mean_absolute_difference_in_changes_between_members_as_percent_of_their_mean_size": 50.0}, "r²SCAN against HSE06": {"on_each_member's_sign": {"agree": 2, "disagree": 0}, "on_each_pair's_order": {"agree": 1, "disagree": 0}, "mean_difference": -0.11, "mean_absolute_difference_as_percent_of_the_mean_size": 6.8, "mean_absolute_difference_in_changes_between_members_as_percent_of_their_mean_size": 18.5}}}, {"quantity": "the reverse barrier, in eV", "methods_and_checks": [{"for": ["H that leaves", "a proton that strips its H"], "about": "Plane-wave PAW DFT, with waves that fade out about a cutoff of 510 eV and end at 561, the one k-point (¼, ¼, ¼) and 0.01 eV of Gaussian smearing. A learned potential proposed each route, and r²SCAN and HSE06 each relaxed its ends and its elastic band, unless a member's note says otherwise. The other hybrids are single points on HSE06's path, and the other functionals on r²SCAN's. Each member has its own lowest route, so the partner atoms can differ, as well as what the series changes. A route has a start and an end. Each is this route's own local minimum, with the reactants or the products side by side, and their lowest form can lie well under it. Against 10 measured activation energies of H₂'s reaction with dangling bonds and of the H's loss, with zero-point terms, HSE06 was 0.35 eV off on average (16% of their size). That missed our marks, but beat predicting no change between like cases. The others' mean misses were: HISS 0.36 eV (17%), r²SCAN 0.39 eV (18%). At the Si and Ge of a channel, its barriers counted from H₂ in the gas were on average 0.33 eV too low (21%), and its energies to free an H atom 0.48 eV too high (18%). Some of the measured barriers count from H₂ dissolved in the oxide, which could move that first error by 0.1 eV (6%) either way. Those are all in Si, SiGe, SiC or SiO₂, and no other material's, passivant's or step's energy was checked."}, {"for": ["H₂"], "about": "Plane-wave PAW DFT, with waves that fade out about a cutoff of 510 eV and end at 561, the one k-point (¼, ¼, ¼) and 0.01 eV of Gaussian smearing. A learned potential proposed each route, and r²SCAN and HSE06 each relaxed its ends and its elastic band, unless a member's note says otherwise. The other hybrids are single points on HSE06's path, and the other functionals on r²SCAN's. Each member has its own lowest route, so the partner atoms can differ, as well as what the series changes. A route has a start and an end. Each is this route's own local minimum, with the reactants or the products side by side, and their lowest form can lie well under it. A site alone was relaxed once from the clean stack's structure, with no search for lower forms. Against 10 measured activation energies of H₂'s reaction with dangling bonds and of the H's loss, with zero-point terms, HSE06 was 0.35 eV off on average (16% of their size). That missed our marks, but beat predicting no change between like cases. The others' mean misses were: HISS 0.36 eV (17%), r²SCAN 0.39 eV (18%). At the Si and Ge of a channel, its barriers counted from H₂ in the gas were on average 0.33 eV too low (21%), and its energies to free an H atom 0.48 eV too high (18%). Some of the measured barriers count from H₂ dissolved in the oxide, which could move that first error by 0.1 eV (6%) either way. Those are all in Si, SiGe, SiC or SiO₂, and no other material's, passivant's or step's energy was checked."}], "members": [{"member": "H that leaves", "note": "The step is H in the O vacancy → the vacancy + H on a nearby anion, in a cell of charge +1. The two paths differ in whether In38–O96 changes, so some of the functionals' spread may come from that.", "HSE06": 1.48, "HISS": 1.57, "r²SCAN": 1.31}, {"member": "H₂", "note": "The step is the O vacancy + H₂ → 2 H on its cations. The two functionals' paths differ, so only the values on HSE06's, whose climbed top is the lower, are given here. In HSE06 the program warned that an end may lie above its minimum, which would make the barrier from it too low. In HSE06 the path passes a well of at least 0.57 eV, so it is more than one step, and only one of its tops was climbed. In HSE06 the path dips at least 0.46 eV under its start on that side of the top, so the barrier from that dip is higher. The two paths differ in whether Zn59–O131, Zn60–O105 and In37–O66 change, so some of the functionals' spread may come from that. HSE06's band came to another top than r²SCAN's, with an atom over 0.7 Å away. So their barriers differ by the route as well as by the functional, and the top's vibrations aren't those of HSE06's.", "HSE06": 1.07, "HISS": 1.17}, {"member": "a proton that strips its H", "note": "The step is H in the O vacancy + H on a nearby anion → the vacancy + H₂, in a cell of charge +2. In r²SCAN the program warned that an end may lie above its minimum, which would make the barrier from it too low. The two paths differ in whether Ga8–O238, In40–O214, Ga11–O119, In27–O63 and Zn46–O88 change, so some of the functionals' spread may come from that.", "HSE06": 0.43, "HISS": 0.53, "r²SCAN": 0.41}], "agreement": {"margin": 0.05, "all methods": {"on_each_member's_sign": {"agree": 3, "disagree": 0}, "on_each_pair's_order": {"agree": 3, "disagree": 0}}, "HISS against HSE06": {"on_each_member's_sign": {"agree": 3, "disagree": 0}, "on_each_pair's_order": {"agree": 3, "disagree": 0}, "mean_difference": 0.0967, "mean_absolute_difference_as_percent_of_the_mean_size": 9.7, "mean_absolute_difference_in_changes_between_members_as_percent_of_their_mean_size": 1.0}, "r²SCAN against HSE06": {"on_each_member's_sign": {"agree": 2, "disagree": 0}, "on_each_pair's_order": {"agree": 1, "disagree": 0}, "mean_difference": -0.095, "mean_absolute_difference_as_percent_of_the_mean_size": 9.9, "mean_absolute_difference_in_changes_between_members_as_percent_of_their_mean_size": 14.3}}}, {"quantity": "the reaction energy, in eV", "methods_and_checks": ["Plane-wave PAW DFT, with waves that fade out about a cutoff of 510 eV and end at 561, the one k-point (¼, ¼, ¼) and 0.01 eV of Gaussian smearing. A learned potential proposed each route, and r²SCAN and HSE06 each relaxed its ends and its elastic band, unless a member's note says otherwise. The other hybrids are single points on HSE06's path, and the other functionals on r²SCAN's. Each member has its own lowest route, so the partner atoms can differ, as well as what the series changes. A route has a start and an end. Each is this route's own local minimum, with the reactants or the products side by side, and their lowest form can lie well under it. Against 10 measured activation energies of H₂'s reaction with dangling bonds and of the H's loss, with zero-point terms, HSE06 was 0.35 eV off on average (16% of their size). That missed our marks, but beat predicting no change between like cases. The others' mean misses were: HISS 0.36 eV (17%), r²SCAN 0.39 eV (18%). At the Si and Ge of a channel, its barriers counted from H₂ in the gas were on average 0.33 eV too low (21%), and its energies to free an H atom 0.48 eV too high (18%). Some of the measured barriers count from H₂ dissolved in the oxide, which could move that first error by 0.1 eV (6%) either way. Those are all in Si, SiGe, SiC or SiO₂, and no other material's, passivant's or step's energy was checked."], "members": [{"member": "H that leaves", "note": "The step is H in the O vacancy → the vacancy + H on a nearby anion, in a cell of charge +1. The two paths differ in whether In38–O96 changes, so some of the functionals' spread may come from that.", "HSE06": 0.42, "HISS": 0.61, "r²SCAN": 0.52}, {"member": "a proton that strips its H", "note": "The step is H in the O vacancy + H on a nearby anion → the vacancy + H₂, in a cell of charge +2. In r²SCAN the program warned that an end may lie above its minimum, which would make the barrier from it too low. The two paths differ in whether Ga8–O238, In40–O214, Ga11–O119, In27–O63 and Zn46–O88 change, so some of the functionals' spread may come from that.", "HSE06": 0.91, "HISS": 0.83, "r²SCAN": 0.78}], "agreement": {"margin": 0.05, "all methods": {"on_each_member's_sign": {"agree": 2, "disagree": 0}, "on_each_pair's_order": {"agree": 1, "disagree": 0}}, "HISS against HSE06": {"on_each_member's_sign": {"agree": 2, "disagree": 0}, "on_each_pair's_order": {"agree": 1, "disagree": 0}, "mean_difference": 0.055, "mean_absolute_difference_as_percent_of_the_mean_size": 20.3, "mean_absolute_difference_in_changes_between_members_as_percent_of_their_mean_size": 55.1}, "r²SCAN against HSE06": {"on_each_member's_sign": {"agree": 2, "disagree": 0}, "on_each_pair's_order": {"agree": 1, "disagree": 0}, "mean_difference": -0.015, "mean_absolute_difference_as_percent_of_the_mean_size": 17.3, "mean_absolute_difference_in_changes_between_members_as_percent_of_their_mean_size": 46.9}}}]}